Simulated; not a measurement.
{"title": "an adsorbed NbCl₃ taking Cl from the terrace, and leaving as NbCl₄, on Nb(110) with 1 Cl on the cell's terrace", "sort": "a metal adatom's uptake of a ligand, and its desorption", "process": "chemical etching, by neutral molecules or atoms in a vacuum, with no ions, light or solvent", "equation": "*NbCl₃ + *Cl → NbCl₄(g)", "notation": "A star marks an atom or group that is bound to the metal, and (g) one molecule in the gas. The adatom is written with every ligand that touches it, whether or not that also touches the terrace.", "surface": "Nb(110), with one Nb adatom as *NbCl₃, and 1 further Cl on the terrace in each cell (0.8 per nm²). A learned potential relaxed 240 arrangements, and DFT 3 of the lowest that have just those ligands on the adatom, a further Cl near it and a whole terrace. The lowest that kept those ligands and the terrace in DFT is used, and another form may be lower.", "series": [{"series": "A metal's adatom takes a ligand from the terrace and desorbs (the element that it takes: Cl; the atoms of that element that it already has: 3; its other ligands, which are O atoms: 0; the atoms of that element on the cell's terrace: 1)", "what_changes": "the metal and its face", "here": "Nb on Nb(110)"}, {"series": "A metal's adatom takes a ligand from the terrace and desorbs (the metal and its face: Nb on Nb(110); the atoms of that element that it already has: 3; its other ligands, which are O atoms: 0; the atoms of that element on the cell's terrace: 1)", "what_changes": "the element that it takes", "here": "Cl"}, {"series": "A metal's adatom takes a ligand from the terrace and desorbs (the metal and its face: Nb on Nb(110); the element that it takes: Cl; its other ligands, which are O atoms: 0; the atoms of that element on the cell's terrace: 1)", "what_changes": "the atoms of that element that it already has", "here": 3}, {"series": "A metal's adatom takes a ligand from the terrace and desorbs (the metal and its face: Nb on Nb(110); the element that it takes: Cl; the atoms of that element that it already has: 3; its other ligands, which are O atoms: 0)", "what_changes": "the atoms of that element on the cell's terrace", "here": 1}], "method": {"slab": "The slab was cut from the bulk crystal, with 4 atomic layers. The lowest 2 are held at the bulk's places. For this record DFT relaxed all but the 32 held atoms of the slab's 69 (Nb₆₅Cl₄), in a periodic cell of 11.41 by 11.41 Å at 109° (1.23 nm²) that is 22.5 Å high.", "dft": "Plane-wave PAW DFT, with a cutoff of 510 eV (around which the plane waves fade out), a 3×3 mesh of k-points centred on Γ, Gaussian smearing of 0.2 eV and a dipole correction. Each gas is one molecule in a box, at the same cutoff. Structures were converged on r²SCAN+rVV10's own forces, to 0.03 eV/Å unless a doubt says otherwise, by our optimiser, in which a learned potential only chooses the next point. Each energy is then a single point with a search for lower electronic states, magnetic ones included. The values in rev-vdW-DF2 and RPBE are such single points on r²SCAN+rVV10's structures, and not those methods' own minima or saddles. RPBE has no dispersion term, so can put a state that dispersion binds, as it does a large adsorbed molecule, far too high. The values on a finer k-mesh are single points on the same structures.", "search": "Paths were searched with the potential PET-MAD (PET-MAD-S 1.6, learned from r²SCAN without spin), with D3(BJ) added. From 2 choices of reacting atoms it relaxed 80 poses with the bonds half made, tried to climb from 0 of them to saddles, and drove the bonds from 26 other starts, and found 0 paths. The choices were of these sorts: with Cl pulled along the terrace; with Cl pulled off the terrace. 2 of the lowest paths were then tried in DFT. The record gives the lowest, preferring those without side reactions. Each saddle has a negative curvature in DFT, and was followed down on both sides. A lower path, or another reaction altogether, may exist. Beside those counts, a second search from 20 new starts, with another learned potential, offered DFT two further paths. The path that is given came from it. A further search with the first potential set a terrace's Cl down all around the group, and pulled it in from 7 places where it came to rest. That gave no path, or none that looked clearly better, for DFT to follow. The path leaves out a move of over 1 Å on the terrace. So a learned potential tried 255 hops, turns and uptakes, in search of a whole route, with any minima that the terrace's symmetry or an exchange of like atoms relates taken as one. DFT sized 3 routes, by a few steps of relaxation at new minima, and across the proposed modes of new saddles.", "zero_point_terms": "They are harmonic, from the vibrations of 8 atoms at and around the reacting bonds, with all the others held.", "warnings": "The optimiser's points go through the program's interface for dynamics, which can warn of a trajectory's energy whenever the search jumps to an unrelated structure. A real change of electronic state at a given structure shows against its single point, and is then listed as a doubt."}, "known_errors": ["This sort of step hasn't been checked against measurements. In a related check of 14 measured bonds of H, O, Cl and I atoms to metals, r²SCAN+rVV10 overbound by a mean 12% (28% in the four with a halogen), where RPBE erred by 5%.", "In 25 such steps whose site and path were searched again, from other seeds and harder, the barrier moved by a mean 0.09 eV (16%). It fell by 0.1 to 0.2 eV in four, and rose by 0.1 to 0.5 eV in six. ", "Energies are electronic ones, extrapolated to no smearing, with no zero-point, thermal or entropy terms and no spin–orbit coupling. They hold for this slab and coverage, and the slab's size wasn't varied for this case.", "The adatom stands for one that a step edge, an ion or earlier etching has supplied, and the cost of making it isn't included. Real metals often etch through a thicker reacted layer, or as dimers and trimers, which weren't calculated."], "doubts": ["The leaving molecule has an open shell, for which semilocal DFT without spin–orbit coupling is less sure. That bears only on the energies to the gas.", "Some of these results are doubtful; see the notes after them."], "reacting_bonds": {"mechanism_searched": "The adatom binds one more Cl, which may also stay bound to the terrace. The path ends at the adsorbed NbCl₄, if that has a minimum, and the desorption is then given only as an energy.", "bonds_to_form": ["Nb65–Cl69"], "bonds_free_to_break_or_stay": ["Nb55–Cl69", "Nb59–Cl69", "Nb60–Cl69"]}, "outcome": "One saddle was found on the path. The step's largest rise is from the surface before the step to the products apart. The barrier counts from before a move of 1.8 Å to the path's start, whose own saddle wasn't located. At the path's end the new ligand is on 3 terrace atoms.", "values": [{"quantity": "barrier", "definition": "The energy of the saddle less that of the surface before the step. The path itself starts 0.41 eV above the latter, and no saddle between those two was converged.", "eV": {"r²SCAN+rVV10": 0.44, "rev-vdW-DF2": 0.39, "RPBE": 0.4, "r²SCAN+rVV10 on a finer k-mesh": 0.44}, "agreement": "The slab's 2 methods with dispersion span 0.05 eV, or 11% of r²SCAN+rVV10's value.", "zero_point_term_to_add_eV": {"r²SCAN+rVV10": -0.01}}, {"quantity": "reverse barrier", "definition": "The energy of the saddle less that of the path's end.", "eV": {"r²SCAN+rVV10": 0.05, "rev-vdW-DF2": 0.05, "RPBE": 0.07, "r²SCAN+rVV10 on a finer k-mesh": 0.05}, "agreement": "The slab's 2 methods with dispersion span 0.00 eV.", "zero_point_term_to_add_eV": {"r²SCAN+rVV10": 0.0}}, {"quantity": "largest rise", "definition": "Each method's own largest rise from one state to a later one, between the reactants and the products, among the states that it calculated. In r²SCAN+rVV10 it's from the surface before the step to the products apart.", "eV": {"r²SCAN+rVV10": 6.36, "rev-vdW-DF2": 5.71, "RPBE": 3.52, "r²SCAN+rVV10 on a finer k-mesh": 6.39}, "agreement": "The slab's 2 methods with dispersion span 0.65 eV, or 10% of r²SCAN+rVV10's value.", "zero_point_term_to_add_eV": {"r²SCAN+rVV10": -0.03}}, {"quantity": "reaction energy", "definition": "The energy of the products apart less that of the surface before the step. It's negative where the step releases energy. The surface after was relaxed from this path's end, and may not be in its lowest form.", "eV": {"r²SCAN+rVV10": 6.36, "rev-vdW-DF2": 5.71, "RPBE": 3.52, "r²SCAN+rVV10 on a finer k-mesh": 6.39}, "agreement": "The slab's 2 methods with dispersion agree on the sign, and span 0.65 eV, or 10% of r²SCAN+rVV10's value. RPBE, without dispersion, has the same sign as r²SCAN+rVV10.", "zero_point_term_to_add_eV": {"r²SCAN+rVV10": -0.03}}, {"quantity": "reaction energy before anything leaves", "definition": "The energy of the path's end less that of the surface before the step. The path's end may not be the adsorbed product's lowest form.", "eV": {"r²SCAN+rVV10": 0.38, "rev-vdW-DF2": 0.34, "RPBE": 0.33, "r²SCAN+rVV10 on a finer k-mesh": 0.39}, "agreement": "The slab's 2 methods with dispersion agree on the sign, and span 0.04 eV, or 11% of r²SCAN+rVV10's value. RPBE, without dispersion, has the same sign as r²SCAN+rVV10.", "zero_point_term_to_add_eV": {"r²SCAN+rVV10": -0.01}}, {"quantity": "desorption energy of what leaves", "definition": "The energy of the products apart less that of the path's end. It includes the surface's relaxation afterwards, and no barrier to it was searched for. The path's end may not be the adsorbed product's lowest form.", "eV": {"r²SCAN+rVV10": 5.98, "rev-vdW-DF2": 5.38, "RPBE": 3.19, "r²SCAN+rVV10 on a finer k-mesh": 6.0}, "agreement": "The slab's 2 methods with dispersion agree on the sign, and span 0.60 eV, or 10% of r²SCAN+rVV10's value. RPBE, without dispersion, has the same sign as r²SCAN+rVV10.", "zero_point_term_to_add_eV": {"r²SCAN+rVV10": -0.02}}, {"quantity": "reaction energy to the lowest adsorbed product found", "definition": "The energy of the lowest adsorbed product of a separate search, to which no path was calculated, less that of the surface before the step. In it the adatom is on 4 terrace atoms, and has Cl at 2.55 Å (on 3 terrace atoms), Cl at 2.55 Å (on 3 terrace atoms), Cl at 2.55 Å (on 3 terrace atoms) and Cl at 2.55 Å (on 3 terrace atoms).", "eV": {"r²SCAN+rVV10": 0.19, "rev-vdW-DF2": 0.16, "RPBE": 0.21, "r²SCAN+rVV10 on a finer k-mesh": 0.19}, "agreement": "The slab's 2 methods with dispersion agree on the sign, and span 0.03 eV, or 16% of r²SCAN+rVV10's value. RPBE, without dispersion, has the same sign as r²SCAN+rVV10."}, {"quantity": "desorption energy from the lowest adsorbed product found", "definition": "The energy of the products apart less that of this adsorbed product. No barrier to it was searched for.", "eV": {"r²SCAN+rVV10": 6.17, "rev-vdW-DF2": 5.55, "RPBE": 3.3, "r²SCAN+rVV10 on a finer k-mesh": 6.2}, "agreement": "The slab's 2 methods with dispersion agree on the sign, and span 0.62 eV, or 10% of r²SCAN+rVV10's value. RPBE, without dispersion, has the same sign as r²SCAN+rVV10."}], "rate_constants": {"about": "log₁₀ of rates in s⁻¹ over one saddle at one site, by harmonic transition-state theory. Each takes its method's energies, and r²SCAN+rVV10's quantum vibrations of the atoms that the zero-point terms cover, with those under 50 cm⁻¹ raised to that. The spread is that of the methods with dispersion. It isn't the whole error, since tunnelling, other paths, anharmonic motion and the other atoms' entropy are left out. None is given where a barrier is too low for the theory, or from a molecule that the method binds by under 3kT. They haven't been checked against measurements, and aren't rates of growth or etching.", "tables": [{"of": "From the surface before the step over the saddle. The products lie above this saddle, so the whole step can be far slower.", "rates": [{"celsius": 25, "log10_per_second": {"r²SCAN+rVV10": 5.1, "rev-vdW-DF2": 6.0, "RPBE": 5.7}, "spread_in_decades": 0.9}, {"celsius": 250, "log10_per_second": {"r²SCAN+rVV10": 8.3, "rev-vdW-DF2": 8.8, "RPBE": 8.6}, "spread_in_decades": 0.5}, {"celsius": 600, "log10_per_second": {"r²SCAN+rVV10": 10.0, "rev-vdW-DF2": 10.2, "RPBE": 10.2}, "spread_in_decades": 0.2}]}, {"of": "Backwards from the path's end over the saddle.", "rates": [{"celsius": 25, "log10_per_second": {"r²SCAN+rVV10": 11.2, "rev-vdW-DF2": 11.2, "RPBE": 10.8}, "spread_in_decades": 0.0}, {"celsius": 250, "log10_per_second": {"r²SCAN+rVV10": 11.5, "rev-vdW-DF2": 11.6, "RPBE": 11.4}, "spread_in_decades": 0.1}, {"celsius": 600, "log10_per_second": {"r²SCAN+rVV10": 11.8, "rev-vdW-DF2": 11.8, "RPBE": 11.6}, "spread_in_decades": 0.0}]}]}, "states": {"about": "All of these are r²SCAN+rVV10's, unless a key names another method. An atom's number is its place in the cell, and a bonded neighbour is any atom within about 1.3 times the sum of the covalent radii, which at a saddle can be a mere contact. Energies count from the surface before the step, with any arriving gas far away. An imaginary wavenumber is from DFT's curvature along a direction that the optimiser's model gave, so its size is a lower limit. Atoms' moments are Hirshfeld's. Where a molecule has no bound empty level, its LUMO is a state of its box. A d band's centre is taken from 10 eV below the Fermi level to 5 eV above. The dipole is the whole cell's, and is positive where its positive end is on top.", "in_order": [{"state": "the surface before the step", "is": "a minimum", "energy_eV": 0.0, "lengths_Å": {"Nb65–Cl69": 5.12, "Nb55–Cl69": 2.55, "Nb59–Cl69": 2.7, "Nb60–Cl69": 2.55}, "bonded_neighbours_Å": {"Nb55": "Cl69 2.55, 10 Nb at 2.77 to 3.46", "Nb59": "Cl69 2.70, 10 Nb at 2.78 to 3.27", "Nb60": "Cl69 2.55, 10 Nb at 2.76 to 3.46", "Nb65": "Nb54 2.55, Nb49 2.62, Nb50 2.90, Nb53 3.16, Cl67 2.55, Cl66 2.55, Cl68 2.66", "Cl69": "Nb60 2.55, Nb55 2.55, Nb59 2.70"}, "bader_charges_e": {"Nb55": 0.13, "Nb59": 0.13, "Nb60": 0.11, "Nb65": 0.53, "Cl69": -0.74}, "work_function_eV": 3.96, "d_band_centres_from_the_fermi_level_eV": {"Nb55": 0.59, "Nb59": 0.68, "Nb60": 0.58, "Nb65": 0.35}, "dipole_e_Å": 0.51}, {"state": "the path's start", "is": "a minimum", "energy_eV": 0.41, "lengths_Å": {"Nb65–Cl69": 3.56, "Nb55–Cl69": 2.56, "Nb59–Cl69": 2.53, "Nb60–Cl69": 3.96}, "other_bonds_since_the_reactants": "Nb54–Cl69 formed"}, {"state": "the saddle", "is": "a saddle", "energy_eV": 0.44, "lengths_Å": {"Nb65–Cl69": 3.32, "Nb55–Cl69": 2.59, "Nb59–Cl69": 2.58, "Nb60–Cl69": 4.11}, "angles_deg": {"Nb55–Cl69–Nb65": 99, "Nb59–Cl69–Nb65": 122, "Nb60–Cl69–Nb65": 150}, "imaginary_wavenumber_per_cm": 41, "bonded_neighbours_Å": {"Nb55": "Cl69 2.59, 10 Nb at 2.66 to 3.36", "Nb59": "Cl69 2.58, 10 Nb at 2.75 to 3.33", "Nb60": "10 Nb at 2.76 to 3.33", "Nb65": "Nb54 2.54, Nb49 2.66, Nb53 2.93, Nb50 3.19, Cl66 2.57, Cl68 2.57, Cl67 2.62", "Cl69": "Nb59 2.58, Nb55 2.59, Nb54 2.67"}, "bader_charges_e": {"Nb55": 0.13, "Nb59": 0.13, "Nb60": -0.1, "Nb65": 0.62, "Cl69": -0.75}, "work_function_eV": 3.97, "dipole_e_Å": 0.5, "other_bonds_since_the_reactants": "Nb54–Cl69 formed"}, {"state": "the path's end", "is": "a minimum", "energy_eV": 0.38, "lengths_Å": {"Nb65–Cl69": 2.86, "Nb55–Cl69": 2.69, "Nb59–Cl69": 2.7, "Nb60–Cl69": 4.36}, "bonded_neighbours_Å": {"Nb55": "10 Nb at 2.65 to 3.37, Cl69 2.69", "Nb59": "Cl69 2.70, 10 Nb at 2.75 to 3.32", "Nb60": "10 Nb at 2.77 to 3.32", "Nb65": "Nb54 2.50, Nb49 2.78, Nb53 2.78, Nb50 3.43, Cl68 2.57, Cl66 2.58, Cl67 2.70, Cl69 2.86", "Cl69": "Nb54 2.65, Nb55 2.69, Nb59 2.70, Nb65 2.86"}, "bader_charges_e": {"Nb55": 0.09, "Nb59": 0.07, "Nb60": -0.1, "Nb65": 0.71, "Cl69": -0.76}, "work_function_eV": 4.02, "dipole_e_Å": 0.47, "other_bonds_since_the_reactants": "Nb54–Cl69 and Nb57–Cl67 formed, and Nb54–Cl67 parted"}, {"state": "the surface after the step", "is": "a minimum", "bonded_neighbours_Å": {"Nb55": "10 Nb at 2.77 to 3.30", "Nb59": "10 Nb at 2.78 to 3.30", "Nb60": "10 Nb at 2.77 to 3.29"}, "bader_charges_e": {"Nb55": -0.11, "Nb59": -0.11, "Nb60": -0.11}, "work_function_eV": 4.67, "dipole_e_Å": 0.04}, {"state": "the leaving gas", "is": "a molecule of NbCl₄", "lengths_Å": {"Nb65–Cl69": 2.27}, "bonded_neighbours_Å": {"Nb65": "Cl67 2.27, Cl69 2.27, Cl66 2.27, Cl68 2.27", "Cl69": "Nb65 2.27"}, "bader_charges_e": {"Nb65": 2.1, "Cl69": -0.53}, "moments_muB": {"molecule": 1.0, "Nb65": 0.8}, "homo_lumo_gap_eV": {"r²SCAN+rVV10": 0.68}}]}, "structures": {"about": "Positions in Å of the reacting groups and the atoms that hold them, with the vacuum along +z. The minima and saddles are r²SCAN+rVV10's. The slab is periodic in its plane, so two bonded atoms may be printed a cell apart.", "the path's start": "Nb49 3.78 5.34 12.94; Nb50 2.85 8.13 12.97; Nb52 4.73 2.63 12.93; Nb53 6.71 5.33 13.00; Nb54 5.73 8.15 12.96; Nb55 4.61 10.83 12.94; Nb57 9.60 5.31 12.94; Nb58 8.68 8.08 12.92; Nb59 7.69 10.78 12.98; Nb60 6.69 13.44 12.86; Nb61 0.88 5.35 12.93; Nb65 4.79 6.76 14.89; Cl66 2.26 6.48 14.90; Cl67 7.35 6.97 14.95; Cl68 5.25 4.21 14.92; Cl69 6.13 10.06 14.85", "the saddle": "Nb49 3.82 5.35 12.94; Nb50 2.84 8.14 12.95; Nb52 4.74 2.63 12.93; Nb53 6.72 5.32 13.00; Nb54 5.73 8.13 12.87; Nb55 4.63 10.83 12.95; Nb57 9.61 5.32 12.96; Nb58 8.68 8.08 12.96; Nb59 7.67 10.76 13.00; Nb60 6.70 13.43 12.87; Nb61 0.91 5.36 12.94; Nb65 4.98 6.77 14.87; Cl66 2.43 6.50 14.91; Cl67 7.60 6.79 15.00; Cl68 5.26 4.21 14.92; Cl69 6.11 9.88 14.85", "the path's end": "Nb49 3.87 5.40 12.96; Nb50 2.78 8.18 12.95; Nb52 4.75 2.65 12.93; Nb53 6.73 5.32 13.00; Nb54 5.73 8.11 12.73; Nb55 4.67 10.81 12.95; Nb57 9.62 5.33 12.97; Nb58 8.64 8.09 13.00; Nb59 7.64 10.73 13.00; Nb60 6.73 13.41 12.89; Nb61 0.94 5.38 12.95; Nb65 5.32 6.84 14.84; Cl66 2.74 6.64 15.01; Cl67 7.99 6.51 15.01; Cl68 5.30 4.27 14.93; Cl69 6.09 9.59 14.89"}, "notes_on_the_results": {"doubts": ["The path's start lies 0.41 eV above the surface before the step. No path up to it was converged, so a higher saddle may lie there."]}, "run_times": ["search for an adatom's site with the learned potential PET-MAD and D3(BJ), 2 runs (69 atoms): 560 to 673 s each on 16 vCPUs (AMD EPYC).", "r²SCAN+rVV10 relaxation, with the learned potential PET-MAD choosing the steps, 9 runs (64 to 69 atoms): 155 to 281 s each on 16 vCPUs (AMD EPYC, AMD EPYC 9755, Intel Xeon).", "r²SCAN+rVV10 single point, with a search for lower electronic states, 11 runs (64 to 69 atoms): 678 to 1,199 s each on 16 vCPUs (AMD EPYC).", "r²SCAN+rVV10 relaxations of a molecule in the DFT code, from several shapes and spins (5 atoms): 541 s on 8 vCPUs (AMD EPYC).", "search for the step's paths with the learned potential PET-MAD and D3(BJ) (69 atoms): 1,179 s on 16 vCPUs (AMD EPYC).", "starts for a second search with the learned potential PET-MAD and D3(BJ) (69 atoms): 401 s on 8 vCPUs (AMD EPYC).", "searches for saddles and their ends with a learned potential, and not DFT, 6 runs (69 atoms): 31 to 157 s each on one shared H100.", "single points on a second search's paths with the learned potential PET-MAD and D3(BJ) (69 atoms): 62 s on 4 vCPUs (AMD EPYC).", "r²SCAN+rVV10 search for saddles and their ends in the DFT code, with the learned potential PET-MAD choosing the steps (69 atoms): 1,125 s on 16 vCPUs (AMD EPYC).", "r²SCAN+rVV10 relaxation of a molecule in the DFT code, with the learned potential PET-MAD choosing the steps, 2 runs (5 atoms): 127 to 158 s each on 8 vCPUs (Intel Xeon).", "r²SCAN+rVV10 single point of a molecule in the DFT code, with a search for lower electronic states, 3 runs (5 atoms): 66 to 88 s each on 8 vCPUs (AMD EPYC, Intel Xeon).", "rev-vdW-DF2 single point of a molecule in the DFT code, with a search for lower electronic states (5 atoms): 53 s on 8 vCPUs (Intel Xeon).", "RPBE single point of a molecule in the DFT code, with a search for lower electronic states (5 atoms): 26 s on 8 vCPUs (Intel Xeon).", "rev-vdW-DF2 single point, with a search for lower electronic states, 2 runs (69 atoms): 356 to 388 s each on 16 vCPUs (AMD EPYC, Intel Xeon).", "RPBE single point, with a search for lower electronic states, 2 runs (69 atoms): 347 to 428 s each on 16 vCPUs (AMD EPYC).", "r²SCAN+rVV10 single point, with a search for lower electronic states, 2 runs (69 atoms): 937 to 947 s each on 32 vCPUs (AMD EPYC, Intel Xeon).", "rev-vdW-DF2 single points on 3 structures in the DFT code, with a search for lower electronic states (69 atoms): 1,123 s on 16 vCPUs (Intel Xeon).", "RPBE single points on 3 structures in the DFT code, with a search for lower electronic states (69 atoms): 1,238 s on 16 vCPUs (AMD EPYC).", "r²SCAN+rVV10 single points on 3 structures in the DFT code, with a search for lower electronic states (69 atoms): 2,369 s on 32 vCPUs (AMD EPYC).", "r²SCAN+rVV10 force constants by finite differences in the DFT code, 4 runs (64 to 69 atoms): 618 to 1,799 s each on 16 vCPUs (AMD EPYC, Intel Xeon).", "r²SCAN+rVV10 force constants by finite differences in the DFT code (5 atoms): 369 s on 8 vCPUs (Intel Xeon).", "search for paths from an adatom's other sides with the learned potential PET-MAD and D3(BJ) (69 atoms): 1,102 s on 16 vCPUs (AMD EPYC).", "relaxations with a learned potential, and not DFT (69 atoms): 1 s on one shared H100.", "r²SCAN+rVV10 rough relaxation of a proposed saddle across its mode in the DFT code, with the learned potential PET-MAD choosing the steps, 7 runs (69 atoms): 106 to 178 s each on 16 vCPUs (AMD EPYC 9755, Intel Xeon, Intel Xeon 6975P-C).", "r²SCAN+rVV10 rough relaxation of a proposed minimum in the DFT code, with the learned potential PET-MAD choosing the steps, 4 runs (69 atoms): 140 to 192 s each on 16 vCPUs (AMD EPYC 9755)."]}